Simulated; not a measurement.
{"formula": "PtPS", "space_group": "P2_13", "property": "plasma frequency and Fermi velocity", "method": {"name": "r²SCAN", "program": "Our DFT code and BoltzTraP2 26.3.1", "known_error": "In our tests on 28 metals, its plasma frequencies missed the measured ones by 13% in the median and were mostly too high, most of all in the magnets Fe and FeSn, at 1.7 and 2.6 times the measured."}, "notes": ["BoltzTraP2 interpolated the bands from 425 irreducible k-points. The sums over the Fermi surface are at 300 K, without spin–orbit coupling. The plasma frequency is Drude's, unscreened. All electrons are taken to have one mean free path λ, which isn't calculated. Correlations that make electrons heavier are left out."], "structure": {"cell": {"a": 5.841}, "sites": [["Pt", "4a", 0.0144, 0.0144, 0.0144], ["P", "4a", 0.6076, 0.6076, 0.6076], ["S", "4a", 0.397, 0.397, 0.397]], "relaxed_in": "r²SCAN", "starting_structure": "a calculated one from the Alexandria database"}, "values": {"plasma_frequency_eV": 2.67, "rms_fermi_velocity_1e5_m_per_s": 4.03, "resistivity_times_mean_free_path_1e-16_ohm_m2": 30.3}, "ground_state": {"method": "r²SCAN", "program": "our DFT code", "energy_above_hull_meV_per_atom": 112, "magnetic_order": "none"}, "repeats": [{"of": "a sum over the Fermi surface", "report": ["Fermi surface at 300 K, on the structure that our DFT code relaxed, by BoltzTraP2 on VASP's bands in r²SCAN without spin–orbit coupling.", "The plasma frequency is 2.58 eV in all directions. The root-mean-square velocity is 3.89 × 10⁵ m/s. On its own k-mesh and at 300 K, this sum has 0.28 states per eV and atom at the Fermi level.", "With one mean free path for all electrons, the resistivity times that path is 31.4 × 10⁻¹⁶ Ω m² in all directions.", "Each run chooses its own uniform k-mesh, which here has 1,024 points, so part of any difference from another run may be the mesh's."], "run_times": {"this_calculation": ["BoltzTraP2, band interpolation and Boltzmann transport, 2 runs (12 atoms, 4 bands): 3 s (35 irreducible k-points) and 3 s (69 irreducible k-points) on 4 vCPUs (AMD EPYC)."]}}], "notes_on_the_results": {"notes": ["On their own k-mesh, these sums have 0.28 states per eV and atom at the Fermi level.", "The remaining notes are on the crystal's structure and ground state.", "The crystal lies 112 meV per atom above another structure of this formula, one built by analogy with a form of PdPS, in space group Pbcn."]}, "run_times": {"this_property": ["Our DFT code, r²SCAN single point with band energies, 2 runs (12 atoms, 250 k-points): 17 s (bands at 35 k-points) and 21 s (bands at 69 k-points) on 4 vCPUs (Intel Xeon).", "Our DFT code, r²SCAN single point with band energies, 5 runs (12 atoms, 250 k-points): from 20 s (bands at 152 k-points) to 49 s (bands at 425 k-points) on 16 vCPUs (Intel Xeon), summing to 2.6 min.", "BoltzTraP2, band interpolation and Boltzmann transport, 4 runs (12 atoms, 4 bands): from 3 s (35 irreducible k-points) to 5 s (425 irreducible k-points) on 4 vCPUs (AMD EPYC), summing to 16 s.", "Together these used 46 vCPU-minutes."]}}